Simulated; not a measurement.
{"formula": "ErCu3O2(SeO3)2Cl", "space_group": "Pmmn", "property": "phonon spectrum", "method": {"name": "harmonic phonons by finite displacements in r²SCAN", "program": "Our DFT code for the forces and phonopy 4.13 for the interpolation, with our own scripts for the force constants and sums", "known_error": "In our tests of r²SCAN on magnetic insulators, mostly with a U, the highest optical frequency at Γ, without any longitudinal shift, was typically 1% from the measured one and at worst 35% (17 crystals), and the entropy, which lacks the spins' part, up to 22% too low (4)."}, "notes": ["The force constants are from frozen waves at 8 distinct wavevectors, on a superlattice that is at least 12 Å across.", "The LO–TO splitting is from Born charges and ε∞ found by perturbation theory in our DFT code with PBEsol+U, on the crystal as relaxed in PBEsol+U, with a U of 7 eV on Cu, so the longitudinal modes and the highest frequency are less sure than the rest.", "The optical frequencies at Γ are without the shift of the longitudinal modes.", "The sums over the modes are given whether or not the crystal survives to each temperature, and leave out anharmonicity, thermal expansion and the spins' part.", "The sums also lack the part of the 4f electrons that are held in the core.", "An instability between the calculated wavevectors could be missed, as could a weak one to a uniform strain.", "The Debye temperature is that of a Debye spectrum with the same mean frequency, and can lie far from the usual one, which rests on the sound waves.", "The dispersion's lines are in the reciprocal axes of the conventional cell, and run from Γ up to the wave that doubles the primitive cell. A point with * is interpolated, which is least sure for the lowest branches, and can make a real mode imaginary. At ζ = 0 the longitudinal modes have their shift for that direction.", "Wavevectors q are in the reciprocal axes of the conventional cell.", "Our tests of these vibrations against measurement had no crystal with a partly filled 4f shell in the core.", "The remaining notes are on the crystal's structure and ground state.", "Er is calculated as trivalent, with its 4f electrons held in the core, so their moment and levels are left out. Its PAW file is pslibrary's, regenerated with an added f projector that was set by agreement with VASP.", "r²SCAN can choose the wrong magnetic order, or give one to a crystal that really has none."], "caution": "The crystal's structure or ground state is in some doubt; see the notes after the results.", "values": {"has_imaginary_modes": false, "highest_frequency_cm-1": 825, "optical_frequencies_at_gamma_cm-1": [35, 42, 48, 56, 66, 70, 77, 82, 88, 90, 90, 95, 105, 109, 112, 113, 115, 121, 134, 135, 140, 140, 142, 147, 147, 162, 165, 176, 178, 185, 189, 190, 190, 193, 197, 210, 217, 220, 230, 242, 267, 281, 290, 292, 294, 300, 311, 317, 331, 337, 345, 362, 378, 389, 393, 413, 413, 428, 430, 460, 463, 467, 505, 508, 517, 519, 534, 541, 541, 545, 552, 585, 587, 599, 624, 682, 686, 703, 705, 717, 719, 748, 780, 789, 792, 816, 820], "highest_longitudinal_frequency_at_gamma_cm-1": 825, "frequencies_at_zone_boundary_cm-1": {"q = (0, 1/2, 0)": [31, 31, 43, 43, 46, 46, 65, 65, 82, 82, 91, 91, 95, 95, 102, 102, 110, 110, 117, 117, 125, 125, 137, 137, 138, 138, 158, 158, 161, 161, 170, 170, 177, 177, 194, 194, 204, 204, 206, 206, 226, 226, 255, 255, 290, 290, 297, 297, 318, 318, 324, 324, 328, 328, 376, 376, 385, 385, 422, 422, 429, 429, 448, 448, 493, 493, 518, 518, 525, 525, 534, 534, 558, 558, 594, 594, 608, 608, 704, 704, 712, 712, 718, 718, 758, 758, 804, 804, 812, 812], "q = (0, 0, 1/2)": [34, 38, 46, 52, 52, 56, 60, 68, 72, 72, 75, 78, 84, 98, 113, 114, 114, 117, 117, 123, 128, 129, 132, 134, 141, 143, 155, 159, 163, 166, 167, 168, 170, 184, 193, 194, 203, 210, 211, 217, 221, 232, 249, 258, 261, 269, 274, 277, 300, 327, 337, 344, 344, 354, 368, 394, 395, 397, 404, 406, 411, 416, 427, 465, 489, 502, 518, 532, 533, 534, 536, 550, 552, 568, 583, 587, 600, 625, 678, 691, 708, 710, 712, 714, 750, 783, 789, 792, 818, 822], "q = (0, 1/2, 1/2)": [40, 40, 48, 48, 64, 64, 68, 68, 76, 76, 85, 85, 86, 86, 116, 116, 119, 119, 122, 122, 125, 125, 131, 131, 145, 145, 158, 158, 161, 161, 165, 165, 179, 179, 191, 191, 197, 197, 215, 215, 225, 225, 256, 256, 259, 259, 299, 299, 307, 307, 327, 327, 349, 349, 381, 381, 395, 395, 408, 408, 420, 420, 436, 436, 508, 508, 516, 516, 525, 525, 551, 551, 552, 552, 594, 594, 607, 607, 705, 705, 709, 709, 713, 713, 750, 750, 808, 808, 810, 810], "q = (1/2, 1/2, 1/2)": [47, 47, 51, 51, 71, 71, 83, 83, 84, 84, 94, 94, 99, 99, 109, 109, 114, 114, 115, 115, 123, 123, 132, 132, 144, 144, 145, 145, 164, 164, 171, 171, 176, 176, 187, 187, 192, 192, 211, 211, 233, 233, 245, 245, 271, 271, 296, 296, 312, 312, 325, 325, 333, 333, 376, 376, 406, 406, 410, 410, 424, 424, 438, 438, 501, 501, 516, 516, 533, 533, 541, 541, 568, 568, 583, 583, 603, 603, 687, 687, 709, 709, 733, 733, 768, 768, 799, 799, 811, 811], "q = (1/2, 1/2, 0)": [51, 51, 55, 55, 65, 65, 77, 77, 85, 85, 93, 93, 107, 107, 110, 110, 113, 113, 117, 117, 125, 125, 135, 135, 137, 137, 141, 141, 161, 161, 162, 162, 179, 179, 186, 186, 196, 196, 228, 228, 233, 233, 249, 249, 279, 279, 289, 289, 295, 295, 326, 326, 339, 339, 370, 370, 392, 392, 421, 421, 444, 444, 446, 446, 483, 483, 515, 515, 533, 533, 534, 534, 568, 568, 584, 584, 604, 604, 689, 689, 711, 711, 735, 735, 772, 772, 798, 798, 812, 812], "q = (1/2, 0, 1/2)": [51, 51, 58, 58, 62, 62, 74, 74, 84, 84, 88, 88, 95, 95, 99, 99, 115, 115, 117, 117, 127, 127, 130, 130, 140, 140, 152, 152, 167, 167, 174, 174, 182, 182, 188, 188, 198, 198, 201, 201, 237, 237, 256, 256, 257, 257, 287, 287, 322, 322, 325, 325, 340, 340, 372, 372, 407, 407, 408, 408, 426, 426, 436, 436, 502, 502, 514, 514, 534, 534, 540, 540, 568, 568, 582, 582, 606, 606, 684, 684, 706, 706, 732, 732, 770, 770, 794, 794, 816, 816], "q = (1/2, 0, 0)": [57, 57, 64, 64, 68, 68, 72, 72, 78, 78, 85, 85, 101, 101, 106, 106, 114, 114, 115, 115, 126, 126, 132, 132, 132, 132, 147, 147, 152, 152, 169, 169, 186, 186, 192, 192, 202, 202, 218, 218, 247, 247, 249, 249, 262, 262, 281, 281, 312, 312, 325, 325, 344, 344, 365, 365, 394, 394, 419, 419, 441, 441, 447, 447, 487, 487, 512, 512, 528, 528, 540, 540, 568, 568, 581, 581, 608, 608, 686, 686, 706, 706, 737, 737, 775, 775, 794, 794, 815, 815]}, "dispersion_cm-1": {"(ζ, 0, 0)": {"ζ = 0": [0, 0, 0, 42, 48, 56, 61, 66, 75, 77, 82, 88, 89, 90, 95, 109, 112, 113, 113, 115, 121, 134, 135, 140, 140, 142, 147, 147, 162, 165, 176, 178, 185, 189, 190, 193, 195, 210, 217, 217, 225, 230, 242, 267, 281, 290, 292, 294, 305, 311, 317, 331, 337, 345, 362, 378, 389, 393, 413, 413, 428, 430, 460, 463, 467, 505, 508, 517, 519, 534, 541, 541, 545, 552, 585, 587, 624, 631, 682, 686, 705, 717, 719, 748, 762, 780, 789, 792, 816, 820], "ζ = 1/4*": [31, 36, 57, 60, 61, 64, 66, 74, 75, 77, 79, 87, 91, 97, 99, 109, 110, 111, 114, 114, 116, 124, 134, 141, 141, 142, 142, 153, 157, 158, 172, 174, 182, 188, 189, 197, 200, 206, 212, 225, 227, 236, 247, 264, 272, 279, 280, 294, 306, 311, 326, 326, 340, 346, 361, 374, 391, 394, 413, 425, 427, 434, 456, 456, 473, 501, 505, 517, 523, 536, 537, 548, 548, 554, 584, 585, 617, 622, 683, 687, 702, 715, 724, 745, 767, 778, 792, 793, 815, 819], "ζ = 1/2": [57, 57, 64, 64, 68, 68, 72, 72, 78, 78, 85, 85, 101, 101, 106, 106, 114, 114, 115, 115, 126, 126, 132, 132, 132, 132, 147, 147, 152, 152, 169, 169, 186, 186, 192, 192, 202, 202, 218, 218, 247, 247, 249, 249, 262, 262, 281, 281, 312, 312, 325, 325, 344, 344, 365, 365, 394, 394, 419, 419, 441, 441, 447, 447, 487, 487, 512, 512, 528, 528, 540, 540, 568, 568, 581, 581, 608, 608, 686, 686, 706, 706, 737, 737, 775, 775, 794, 794, 815, 815]}, "(0, ζ, 0)": {"ζ = 0": [0, 0, 0, 35, 42, 48, 66, 70, 73, 77, 88, 89, 90, 92, 95, 105, 109, 112, 113, 121, 123, 134, 135, 140, 142, 147, 147, 149, 162, 165, 176, 178, 185, 189, 190, 193, 197, 199, 210, 217, 220, 230, 247, 267, 287, 290, 292, 294, 300, 313, 317, 331, 337, 345, 362, 378, 389, 393, 413, 413, 428, 430, 460, 466, 467, 505, 508, 517, 519, 534, 541, 541, 552, 564, 585, 587, 599, 624, 686, 703, 705, 717, 719, 738, 748, 780, 789, 794, 816, 820], "ζ = 1/4*": [20, 21, 36, 38, 47, 49, 63, 63, 79, 82, 86, 87, 93, 94, 103, 104, 109, 111, 112, 117, 126, 127, 137, 139, 144, 146, 149, 152, 161, 165, 169, 174, 183, 185, 191, 196, 196, 203, 206, 216, 223, 225, 250, 268, 276, 294, 297, 299, 306, 312, 319, 329, 335, 336, 367, 380, 385, 390, 416, 418, 426, 432, 452, 456, 481, 503, 510, 520, 520, 531, 537, 542, 548, 565, 589, 593, 598, 619, 693, 703, 705, 717, 719, 730, 750, 770, 797, 799, 814, 818], "ζ = 1/2": [31, 31, 43, 43, 46, 46, 65, 65, 82, 82, 91, 91, 95, 95, 102, 102, 110, 110, 117, 117, 125, 125, 137, 137, 138, 138, 158, 158, 161, 161, 170, 170, 177, 177, 194, 194, 204, 204, 206, 206, 226, 226, 255, 255, 290, 290, 297, 297, 318, 318, 324, 324, 328, 328, 376, 376, 385, 385, 422, 422, 429, 429, 448, 448, 493, 493, 518, 518, 525, 525, 534, 534, 558, 558, 594, 594, 608, 608, 704, 704, 712, 712, 718, 718, 758, 758, 804, 804, 812, 812]}, "(0, 0, ζ)": {"ζ = 0": [0, 0, 0, 35, 42, 48, 56, 66, 70, 77, 82, 88, 89, 90, 95, 105, 112, 113, 115, 120, 130, 134, 135, 140, 140, 142, 147, 148, 162, 165, 177, 178, 185, 189, 190, 190, 193, 197, 215, 217, 220, 230, 242, 274, 281, 290, 292, 299, 300, 311, 317, 331, 337, 348, 362, 378, 389, 393, 413, 413, 428, 430, 460, 463, 467, 505, 517, 519, 534, 536, 541, 545, 552, 560, 585, 587, 599, 624, 682, 686, 703, 705, 717, 719, 748, 789, 791, 792, 816, 825], "ζ = 1/4*": [27, 32, 35, 45, 50, 56, 57, 61, 66, 68, 77, 83, 92, 96, 100, 110, 113, 118, 121, 121, 127, 129, 129, 141, 142, 144, 146, 155, 159, 167, 172, 178, 180, 184, 192, 192, 198, 204, 210, 217, 219, 232, 248, 269, 274, 278, 280, 282, 299, 320, 334, 337, 345, 346, 364, 382, 395, 397, 405, 408, 422, 424, 441, 464, 482, 502, 517, 526, 534, 536, 538, 548, 552, 564, 584, 587, 600, 625, 679, 689, 705, 707, 715, 717, 749, 787, 789, 792, 817, 823], "ζ = 1/2": [34, 38, 46, 52, 52, 56, 60, 68, 72, 72, 75, 78, 84, 98, 113, 114, 114, 117, 117, 123, 128, 129, 132, 134, 141, 143, 155, 159, 163, 166, 167, 168, 170, 184, 193, 194, 203, 210, 211, 217, 221, 232, 249, 258, 261, 269, 274, 277, 300, 327, 337, 344, 344, 354, 368, 394, 395, 397, 404, 406, 411, 416, 427, 465, 489, 502, 518, 532, 533, 534, 536, 550, 552, 568, 583, 587, 600, 625, 678, 691, 708, 710, 712, 714, 750, 783, 789, 792, 818, 822]}}, "density_of_states": {"bin_width_cm-1": 50, "percent_of_modes": [3, 13, 14, 12, 6, 6, 6, 4, 7, 2, 8, 4, 2, 2, 5, 4, 3]}, "mean_frequency_cm-1": 331, "mean_frequency_by_element_cm-1": {"Er": 118, "Cu": 201, "Se": 262, "Cl": 93, "O": 454}, "debye_temperature_of_the_mean_frequency_K": 636, "widest_gap_cm-1": 47, "branch_groups": [{"branches": 54, "range_cm-1": [0, 354], "kinetic_energy_percent": {"Cu": 30, "O": 30, "Se": 18, "Cl": 11, "Er": 11}}, {"branches": 24, "range_cm-1": [361, 631], "kinetic_energy_percent": {"O": 90}}, {"branches": 12, "range_cm-1": [678, 825], "kinetic_energy_percent": {"O": 87, "Se": 13}}], "zero_point_energy_meV_per_atom": 61.6, "vibrational_free_energy_meV_per_atom": {"50 K": 61, "100 K": 59, "200 K": 46, "298 K": 25, "600 K": -75, "1000 K": -263}, "vibrational_entropy_J_per_K_mol_atoms": {"50 K": 2.6, "100 K": 7.6, "200 K": 16.6, "298 K": 23.7, "600 K": 38.8, "1000 K": 51.0}, "isochoric_heat_capacity_J_per_K_mol_atoms": {"50 K": 4.8, "100 K": 9.9, "200 K": 16.1, "298 K": 19.5, "600 K": 23.2, "1000 K": 24.3}, "isochoric_specific_heat_at_298_K_J_per_g_K": 0.431, "mean_on_site_force_constant_N_per_m": {"Er": 172, "Cu": 216, "Se": 529, "Cl": 22, "O": 237}, "rms_displacement_along_one_axis_at_298_K_Å": {"Er": 0.076, "Cu": 0.102, "Se": 0.081, "Cl": 0.193, "O": 0.103}, "rms_displacement_along_one_axis_at_0_K_Å": {"Er": 0.032, "Cu": 0.045, "Se": 0.037, "Cl": 0.077, "O": 0.059}, "rms_displacement_by_axis_at_298_K_Å": {"Er": {"a": 0.076, "b": 0.075, "c": 0.078}, "Cu": {"a": 0.112, "b": 0.106, "c": 0.087}, "Se": {"a": 0.084, "b": 0.081, "c": 0.078}, "Cl": {"a": 0.239, "b": 0.194, "c": 0.131}, "O": {"a": 0.109, "b": 0.105, "c": 0.095}}}, "structure": {"origin_choice": 2, "cell": {"a": 6.266, "b": 9.402, "c": 6.958}, "sites": [["Er", "2a", 0.25, 0.25, 0.2641], ["Cu", "2a", 0.25, 0.25, 0.7942], ["Cu", "4c", 0, 0, 0], ["Se", "4e", 0.25, 0.5616, 0.5892], ["Cl", "2b", 0.25, 0.75, 0.1436], ["O", "4e", 0.25, 0.1121, 0.9969], ["O", "4e", 0.25, 0.1195, 0.5734], ["O", "8g", 0.0375, 0.5893, 0.7387]], "relaxed_in": "r²SCAN", "starting_structure": "a measured one from the Crystallography Open Database"}, "ground_state": {"method": "r²SCAN", "program": "our DFT code", "energy_above_hull_meV_per_atom": 0, "magnetic_order_without_4f_moments": "ferromagnetic", "kind_of_order_is_decided_in_this_method": false}, "notes_on_the_results": {"notes": ["The zone's boundary is listed only where a wave doubles the cell. The softest mode there has 52% of its kinetic energy on Cu, 17% on Se and 13% on O, and moves the atoms mostly along a. Cu moves furthest.", "The forces are those of its calculated ferromagnetic order at 0 K.", "The remaining notes are on the crystal's structure and ground state.", "The magnetic order is undecided, since the lowest states are too close to rank with confidence.", "The gap depends on the order: in r²SCAN and on the same k-points, another state, with opposed spins and no net moment, has a gap that is 0.11 eV wider.", "Without a U, the gap in r²SCAN of a compound with moments on an open d shell can be several times too narrow."]}, "run_times": {"this_property": ["Our DFT code, r²SCAN single point, 122 runs (spin-polarised): from 33 s (30 atoms, 64 k-points) to 6.7 min (60 atoms, 32 k-points) on 16 vCPUs, summing to 6.6 h.", "Our DFT code, PBEsol+U single point, 2 runs (30 atoms, 24 k-points, spin-polarised): 83 s to 1.9 min each on 4 vCPUs (Intel Xeon).", "Our DFT code, PBEsol+U search for the lowest filling of the orbitals (30 atoms, 8 k-points, spin-polarised, light settings): 8.1 min on 4 vCPUs (Intel Xeon).", "Our DFT code, PBEsol+U relaxation, 2 runs (30 atoms, spin-polarised): 1.9 min (24 k-points, 7 steps) and 2.0 min (96 k-points, 2 steps) on 16 vCPUs (Intel Xeon).", "Our DFT code, PBEsol+U single point with band energies, 3 runs (30 atoms, 96 k-points, spin-polarised): from 36 s (bands at 30 k-points) to 1.9 min (bands at 54 k-points) on 16 vCPUs, summing to 3.7 min.", "Our DFT code, PBEsol+U DFPT permittivity and Born charges with their ground state (30 atoms, 36 k-points, 144-point k-mesh for the field's response in a reduced basis, spin-polarised): 15 min on 16 vCPUs (Intel Xeon).", "phonopy, phonon spectrum and thermal properties from given force constants (30 atoms): 6 s on 4 vCPUs (AMD EPYC).", "phonopy, phonon density of states from given force constants (30 atoms): 3 s on 4 vCPUs (AMD EPYC).", "phonopy, phonon dispersion from given force constants (30 atoms): 2 s on 4 vCPUs (AMD EPYC).", "Together these used 113 vCPU-hours."]}}